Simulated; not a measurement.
{"formula": "C2H9Cl2NNiO4", "space_group": "P2_1", "property": "refractive index and optical absorption", "method": {"name": "r²SCAN+U+rVV10 by independent particles, moved to HSE06's gap, without excitons, local fields, phonons or spin–orbit coupling", "program": "dft", "known_error": "We have no test on magnets, and in our tests on 54 other crystals with direct gaps over 1.2 eV, it missed the refractive index measured below the gap by 3% on average."}, "notes": ["In a magnet one shift for all transitions is crude, and those within an ion's own shell, which colour many such crystals, are missing. Local fields would lower the index and the absorption most for light polarised perpendicular to its chains.", "The onsets share the error of HSE06's gap. In our tests on 44 magnetic insulators of 3d metals, HSE06 missed the measured gap, mostly an edge of absorption, by 0.7 eV on average, and was usually too wide.", "Coordinates of k are in the reciprocal axes of the conventional cell.", "The remaining notes are on the crystal's structure and ground state.", "In our tests on oxides of divalent Mn or Ni, the gap in r²SCAN with a U was mostly too narrow, by up to 1.8 eV.", "r²SCAN+U+rVV10 can choose the wrong magnetic order, or give one to a crystal that really has none."], "caution": "The crystal's structure or ground state is in some doubt; see the notes after the results.", "values": {"refractive_index_at_long_wavelengths": 1.66, "electronic_permittivity": 2.77, "refractive_index_at_589_nm": 1.68, "refractive_index_at_589_nm_by_polarisation": {"along b": 1.66, "at 40° from a": 1.68, "at 40° from c": 1.7}, "birefringence_at_long_wavelengths": 0.032, "birefringence_at_589_nm": 0.034, "abbe_number": 51, "onset_of_direct_absorption_at_1_per_μm_eV": 5.55, "onset_above_band_gap_eV": 0.36, "onset_of_direct_absorption_at_10_per_μm_eV": 6.01, "direct_absorption_at_589_nm_per_μm": 0, "efficiency_of_an_ideal_solar_cell_0.5_μm_thick_by_direct_absorption_percent": 0.0}, "structure": {"cell": {"a": 8.127, "b": 5.372, "c": 8.282, "beta": 90.51}, "sites": [["N", "2a", 0.1594, 0, 0.3622], ["H", "2a", 0.0751, 0.8752, 0.3153], ["H", "2a", 0.0978, 0.5261, 0.0325], ["H", "2a", 0.1217, 0.6845, 0.8746], ["H", "2a", 0.1298, 0.1749, 0.3211], ["H", "2a", 0.1452, 0.0004, 0.4855], ["H", "2a", 0.3479, 0.7323, 0.3417], ["H", "2a", 0.373, 0.8124, 0.7188], ["H", "2a", 0.4156, 1.0337, 0.3922], ["H", "2a", 0.4704, 0.9071, 0.8729], ["Ni", "2a", 0.2866, 0.2529, 0.8371], ["C", "2a", 0.3292, 0.9293, 0.3167], ["C", "2a", 0.3623, 0.9849, 0.1411], ["O", "2a", 0.1671, 0.5479, 0.938], ["O", "2a", 0.2547, 0.1048, 0.0639], ["O", "2a", 0.4304, 0.9563, 0.7646], ["O", "2a", 0.5032, 0.4129, 0.9178], ["Cl", "2a", 0.0374, 0.0185, 0.7503], ["Cl", "2a", 0.2716, 0.4719, 0.5897]], "relaxed_in": "r²SCAN+U+rVV10 (U = 2.4 eV on Ni)", "starting_structure": "a measured one from the Crystallography Open Database"}, "ground_state": {"method": "r²SCAN+U+rVV10", "program": "dft", "energy_above_hull_meV_per_atom": 66, "magnetic_order": "ferromagnetic", "kind_of_order_is_decided_in_this_method": false}, "notes_on_the_results": {"notes": ["Every transition is moved up by 1.10 eV, which makes the least direct gap 5.53 eV, as in HSE06. The band gap in HSE06 is 5.19 eV, and without a phonon or the flip of a spin nothing is absorbed between the two.", "The transition across r²SCAN+U+rVV10's least direct gap, at a point near k = (0.43, 0, 0.19), is weak: its Kane energy 2|p|²/m is 0.02 eV, as a mean over polarisations. The first transition at that point whose mean Kane energy is 1 eV or more lies 1.93 eV higher.", "The polarisations' onsets lie close together: their spread, from where one reaches 1 per μm to where all do, is 0.06 eV.", "Up to 13 eV, the mean ε₂, smoothed by 0.1 eV, has peaks of 1.7 at 7.7 eV and 4.0 at 10.4 eV.", "The remaining notes are on the crystal's structure and ground state.", "The magnetic order is undecided, since the lowest states are too close to rank with confidence.", "The gap depends on the order: in r²SCAN+U+rVV10 and on the same k-points, another state, with opposed spins and no net moment, has a gap that is 0.09 eV wider."]}, "run_times": {"this_property": ["HSE06 single point with band energies (38 atoms, 18 k-points, bands at 10 k-points, spin-polarised): 1.7 min on 16 vCPUs (AMD EPYC).", "r²SCAN+U+rVV10 single point with independent-particle optics (38 atoms, 120 k-points, 60-point k-mesh for the optics, 180 bands, k·p interpolation between the k-points, spin-polarised): 74 s on 16 vCPUs (AMD EPYC).", "r²SCAN+U+rVV10 single point with independent-particle optics (38 atoms, 120 k-points, 1 k-point for the optics, 67 empty bands, spin-polarised): 2.2 min on 16 vCPUs (AMD EPYC).", "Together these used 81 vCPU-minutes."]}}